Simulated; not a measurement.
{"formula": "FeHfSbO6", "space_group": "P4_2nm", "property": "effective masses", "method": {"name": "r²SCAN+U without spin–orbit coupling or phonons, as the bare bands' conductivity masses, averaged over each edge's carriers at 300 K", "program": "The DFT code and BoltzTraP2 26.3.1"}, "notes": ["A carrier's mass is the harmonic mean over directions.", "The distance to the next band is the least at one k-point, among the states within 0.1 eV of the edge.", "The masses are averaged over magnetic domains.", "The moments are held in their order, which a real crystal may have lost at 300 K. Another order, even of nearly the same energy, can halve or double a heavy mass.", "These masses can depend strongly on the U, and with the same U two codes differed by a quarter in one of our tests. Real carriers in such a crystal may hop as small polarons, which are left out.", "The remaining notes are on the crystal's structure and ground state.", "In our tests on oxides, the gap in r²SCAN with a U missed measured ones by 0.5 eV on average, and was about as often too wide as too narrow.", "r²SCAN+U can choose the wrong magnetic order, or give one to a crystal that really has none."], "caution": "Some of these results are doubtful; see the notes after them.", "structure": {"cell": {"a": 4.722, "c": 9.38}, "sites": [["Fe", "2a", 0, 0, 0], ["Hf", "2a", 0, 0, 0.3309], ["Sb", "2a", 0, 0, 0.6662], ["O", "4c", 0.1892, 0.1892, 0.8293], ["O", "4c", 0.1957, 0.1957, 0.5063], ["O", "4c", 0.2018, 0.2018, 0.1645]], "relaxed_in": "r²SCAN+U (U = 2.5 eV on Fe)", "starting_structure": "a guess, made by putting other elements into another crystal's structure, and relaxing or resizing it with learned potentials"}, "values": {"electron_mass_mₑ": 3.8, "electron_masses_by_direction_mₑ": {"in the ab plane": 21, "along c": 1.5}, "electron_density_of_states_mass_mₑ": 7.5, "effective_density_of_conduction_states_at_300_K_per_cm3": 5.2e+20, "distance_to_the_next_conduction_band_of_its_spin_eV": 0.11, "hole_mass_mₑ": 1.9, "hole_masses_by_direction_mₑ": {"in the ab plane": 1.8, "along c": 2.2}, "hole_density_of_states_mass_mₑ": 1.8, "effective_density_of_valence_states_at_300_K_per_cm3": 6.3e+19, "distance_to_the_next_valence_band_of_its_spin_eV": 0.26}, "ground_state": {"method": "r²SCAN+U", "program": "dft", "energy_above_hull_meV_per_atom": 25, "magnetic_order": "antiferromagnetic"}, "notes_on_the_results": {"notes": ["The magnetic cell is twice as large as the crystal's primitive cell. That folds the bands, so the next band can be the same one, brought from another wavevector."], "on_the_method": {"known_error": "We have no test on magnets or on bands as narrow as its electrons', whose masses depend strongly on the functional and the U, and whose real carriers often hop as small polarons."}}, "run_times": {"this_property": ["r²SCAN+U single point with band energies, 6 runs (36 atoms, 96 k-points, spin-polarised): from 74 s (bands at 22 k-points) to 6.9 min (bands at 282 k-points) on 16 vCPUs (AMD EPYC), summing to 26 min.", "BoltzTraP2, band interpolation and Boltzmann transport (36 atoms, 24 bands, 583 irreducible k-points): 50 s on 4 vCPUs (AMD EPYC).", "Together these used 7.1 vCPU-hours."]}}